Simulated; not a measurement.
{"formula": "NaPuSn2Cl8", "space_group": "P-1", "property": "magnetic ground state among collinear orders", "method": {"name": "r²SCAN+U (U = 1 eV on Pu)", "program": "dft", "known_error": "Our tests don't give its error for the magnetic order of a compound of Np or Pu, and it can choose the wrong order, or give one to a crystal that really has none."}, "notes": ["The moments are spins alone, and a site's is that within a sphere whose radius is about 0.4 of its atom's shortest bond.", "The values with spin–orbit coupling rest on a further run, with no atom moved and the spins started along c. All the others leave it out. A small change in an actinide's spin doesn't show that the coupling matters little.", "The moments on plutonium are the spins alone, without the orbital moment, which opposes the spin and is usually as large or larger. The real moments on plutonium, and their order, may be quite different, or they may vanish. With five 5f electrons plutonium's real moment is about 1 μB at most, and with six it is zero, so a larger spin here doesn't mean a larger real moment.", "With spin–orbit coupling a gap in r²SCAN+U is usually too narrow, so it needn't be nearer the real one than the gap without."], "caution": "Some of these results are doubtful; see the notes after them.", "structure": {"cell": {"a": 6.199, "b": 6.629, "c": 8.766, "alpha": 89.89, "beta": 89, "gamma": 89.63}, "sites": [["Na", "1a", 0, 0, 0], ["Pu", "1b", 0, 0, 0.5], ["Sn", "2i", 0.486, 0.502, 0.7613], ["Cl", "2i", 0.2048, 0.815, 0.2554], ["Cl", "2i", 0.2558, 0.8791, 0.7376], ["Cl", "2i", 0.2494, 0.3339, 0.4587], ["Cl", "2i", 0.2747, 0.3349, 0.0392]], "relaxed_in": "r²SCAN+U (U = 1 eV on Pu)", "starting_structure": "a calculated one from the Alexandria database"}, "values": {"magnetic_order": "ferromagnetic", "kind_of_order_is_decided_in_this_method": false, "net_moment_μB_per_formula_unit": 5.0, "magnetisation_T": 0.16, "site_moments_μB": {"Pu": 4.73}, "with_spin_orbit": {"sizes_of_spin_moments_μB": {"Pu": 4.57}, "net_spin_moment_μB_per_formula_unit": 4.86}, "without_it_on_the_same_k_points": {"sizes_of_spin_moments_μB": {"Pu": 4.73}, "net_spin_moment_μB_per_formula_unit": 5.0}, "list_of_orders": [{"order": "spins opposed in all of the Pu–Pu pairs at 6.20 Å, none at 6.63 Å and all at 8.77 Å", "energy_meV_per_magnetic_atom": -0.1}, {"order": "spins opposed in none of the Pu–Pu pairs at 6.20 Å, all at 6.63 Å and none at 8.77 Å", "energy_meV_per_magnetic_atom": -0.1}, {"order": "spins opposed in none of the Pu–Pu pairs at 6.20 Å, all at 6.63 Å and all at 8.77 Å", "energy_meV_per_magnetic_atom": 0.0}, {"order": "spins opposed in all of the Pu–Pu pairs at 6.20 Å, all at 6.63 Å and all at 8.77 Å", "energy_meV_per_magnetic_atom": 0.0}, {"order": "parallel spins", "energy_meV_per_magnetic_atom": 0}]}, "ground_state": {"method": "r²SCAN+U", "program": "dft", "energy_above_hull_meV_per_atom": 41}, "notes_on_the_results": {"notes": ["By their coarse meshes of k-points, the list's energies can be several meV off.", "The lowest orders that were compared lie within 1 meV per magnetic atom of each other, so in this method the crystal would order only below about 10 K, if at all, unless other pairs of spins couple more strongly.", "The magnetic order is undecided, since the lowest states are too close to rank with confidence. One of them has opposed spins and no net moment, and the values are for another.", "No state is clearly lower than this one, of those found from eight collinear starts. The list's distances and energies, per Pu, are from rougher runs with fewer k-points, on the structure relaxed from parallel spins. With the full k-points, and relaxed only where that promised a gain, the best other state lies 0.1 meV per Pu lower. That is so slight that parallel spins are shown by convention. The gap depends on the order: in r²SCAN+U and on the same k-points, another state, with opposed spins and no net moment, has a gap that is 0.08 eV wider. The list leaves out further states, from 0.0 up.", "The electrons with a U may settle in several states, and this is the lowest that a search found in this cell."]}}